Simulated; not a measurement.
{"formula": "Pd5SnSb", "space_group": "P4/mmm", "property": "Mössbauer parameters", "of": {"nucleus": "121Sb"}, "method": {"name": "r²SCAN", "program": "dft", "known_error": "In our tests its isomer shifts missed 16 measured ones by 0.5 mm/s on average, and its quadrupole couplings missed 83 measured ones of various elements, three of them Sb's, by 10% in the median."}, "notes": ["The parameters are for atoms at rest. Velocities are for the γ ray of 37.13 keV. The coupling is eQVzz, for the ground level's tabulated quadrupole moment Q of −543 mb (Stone, IAEA, INDC(NDS)-0833, 2021).", "The isomer shift is against InSb, from the density at the nucleus by a straight line that is fitted to the measured shifts of 16 sites. In our tests that line put InSb itself at +0.47 mm/s, and not at zero. How well it ranks similar crystals hasn't been tested.", "Spin–orbit coupling is left out, which can move the gradients at and beside Sn and Sb. In our tests it moved some heavy elements' by next to nothing, and Bi's in Bi₂Se₃ by over half."], "caution": "Some of these results are doubtful; see the notes after them.", "values": {"sites": {"Sb": {"isomer_shift_mm_per_s": 1.85, "quadrupole_coupling_mm_per_s": 1.56, "Vzz_1e21_V_per_m2": -3.56, "asymmetry": 0, "Vzz_axis": "along c"}}}, "structure": {"cell": {"a": 4.051, "c": 7.4}, "sites": [["Pd", "1a", 0, 0, 0], ["Pd", "4i", 0, 0.5, 0.2671], ["Sn", "1c", 0.5, 0.5, 0], ["Sb", "1b", 0, 0, 0.5]], "relaxed_in": "r²SCAN", "starting_structure": "a calculated one from the Alexandria database"}, "ground_state": {"method": "r²SCAN", "program": "dft", "energy_above_hull_meV_per_atom": 10, "magnetic_order": "none"}, "notes_on_the_results": {"notes": ["At Sb, a coarser mesh of k-points changes the quadrupole coupling by 0.09 mm/s.", "By Löwdin's projections, Sb's valence shell holds 1.53 s and 3.38 p electrons, of which the p orbital along the axis of Vzz holds 1.15 electrons, and the two across it 1.11 each on average. These counts move charge from anions to cations, so they compare only between sites with like neighbours, and to about 0.03 electron. In our tests an imbalance of under 0.2 electron followed the gradient poorly. In a few test crystals an s electron was worth about −19 mm/s of shift, and a p electron +1."]}, "run_times": {"this_property": ["r²SCAN single point with electric field gradients (7 atoms, 3,136 k-points): 12 s on 16 vCPUs (AMD EPYC).", "r²SCAN single point with electric field gradients (7 atoms, 1,452 k-points): 22 s on 4 vCPUs (AMD EPYC).", "r²SCAN single point (7 atoms, 720 k-points): 20 s on 4 vCPUs (AMD EPYC).", "Together these used 6.0 vCPU-minutes."]}}